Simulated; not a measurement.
{"formula": "GaTi5Se8", "space_group": "P1", "property": "relaxed structure and formation energy", "method": {"name": "r²SCAN", "program": "dft", "known_error": "On compounds other than oxides and halides in our tests, it missed measured formation enthalpies by 0.06 eV per atom and volumes by 1.6% on average. Its competing phases and elements may have used any of our builds. Put on one zero, their energies agreed within 0.13 meV per atom in nine of ten, but about one magnetic run in fifty ended in another state."}, "notes": ["A learned potential took the relaxation's first steps, and DFT finished it. No distortion of lower symmetry was looked for, except any that an order of spins or orbitals brings, so the crystal may be unstable against one.", "The hull is built from a list of measured and predicted phases of these elements, in the same method. Most of those were relaxed by a learned potential and then loosely by DFT, which in a few left the potential's cell as it was.", "In our tests the cohesive energies of 22 transition metals missed by 0.4 eV per atom on average, and a compound carries its elements' errors in proportion.", "The states at the Fermi level are averaged over about 0.1 eV.", "A label such as Ti1 counts that element's sites, in the structure's order.", "Without a U, r²SCAN can turn an insulating sulfide or selenide with moments into a metal, as r²SCAN did GaV₄S₈ in our tests, though most such metals had no gap in HSE06 either.", "r²SCAN can give a metal moments that are too large, or that the real one lacks, and can choose the wrong order."], "structure": {"cell": {"a": 3.612, "b": 9.155, "c": 9.631, "alpha": 103.76, "beta": 100.76, "gamma": 90.09}, "sites": [["Ga", "1a", 0, 0, 0], ["Ti", "1a", 0.2898, 0.4693, 0.9354], ["Ti", "1a", 0.5809, 0.1161, 0.5184], ["Ti", "1a", 0.6407, 0.4823, 0.6372], ["Ti", "1a", 0.9432, 0.4583, 0.2387], ["Ti", "1a", 0.9996, 0.819, 0.3536], ["Se", "1a", 0.0507, 0.3118, 0.4584], ["Se", "1a", 0.1262, 0.97, 0.6118], ["Se", "1a", 0.2047, 0.6537, 0.7648], ["Se", "1a", 0.3749, 0.2839, 0.1049], ["Se", "1a", 0.4532, 0.968, 0.2569], ["Se", "1a", 0.5285, 0.6262, 0.4141], ["Se", "1a", 0.7151, 0.2952, 0.7882], ["Se", "1a", 0.8635, 0.6425, 0.0826]], "relaxed_in": "r²SCAN", "before_relaxation": {"source": "a guess, made by putting other elements into another crystal's structure, and relaxing or resizing it with learned potentials", "space_group": "C2/m", "cell": {"a": 18.737, "b": 3.576, "c": 9.09, "beta": 104.06}, "sites": [["Ga", "2a", 0, 0, 0], ["Ti", "2d", 0, 0.5, 0.5], ["Ti", "4i", 0.1526, 0, 0.496], ["Ti", "4i", 0.2074, 0, 0.8458], ["Se", "4i", 0.0721, 0, 0.6782], ["Se", "4i", 0.2583, 0, 0.3388], ["Se", "4i", 0.3387, 0, 0.9995], ["Se", "4i", 0.4138, 0, 0.6835]]}}, "values": {"formation_energy_eV_per_atom": -1.215, "energy_above_hull_meV_per_atom": 53, "cohesive_energy_eV_per_atom": 4.53, "band_gap_eV": 0.0, "states_at_fermi_level_per_eV_per_atom": 0.34, "unenhanced_sommerfeld_coefficient_mJ_per_K2_per_mol_of_atoms": 0.81, "density_g_per_cm3": 5.15, "volume_Å3_per_atom": 21.68, "magnetic_order": "ferromagnetic", "kind_of_order_is_decided_in_this_method": true, "net_moment_μB_per_formula_unit": 4.01, "dimensions_of_bonding": 3, "is_polar": true, "nearest_neighbours_Å": {"Ti–Se": 2.48, "Ga–Se": 2.78}, "neighbours": {"Ga": "2 Se at 2.78 and 2.80 Å (78° apart) [4 more Se at 3.50 to 3.60 Å]", "Ti1": "6 Se (4 at 2.58 and 2 at 2.60 Å) and 4 Ti at 3.37 to 3.42 Å [TiSe₆ octahedron, angles 85 to 94°]", "Ti2, Ti3, Ti4 and Ti5": "6 Se at 2.48 to 2.75 Å and 3 Ti at 3.22 to 3.42 Å [TiSe₆ octahedron, uneven bonds, angles 80 to 99°]", "Se1 and Se6": "5 Ti at 2.67 to 2.75 Å", "Se2 and Se3": "3 Ti at 2.50 to 2.60 Å", "Se4 and Se5": "3 Ti at 2.52 to 2.60 Å and 1 Ga at 2.78 to 2.80 Å", "Se7 and Se8": "4 Ti at 2.48 to 2.68 Å"}, "shortest_distances_of_other_pairs_Å": {"Ga–Ga": 3.61}, "lowest_mixture_of_other_formulas": [{"formula": "Ti3Se4", "space_group": "P6_3/m", "share_of_atoms": 0.5, "formation_energy_eV_per_atom": -1.366, "structure_is_from": "the Materials Project"}, {"formula": "Ti2Se3", "space_group": "P2_1/m", "share_of_atoms": 0.357, "formation_energy_eV_per_atom": -1.359, "structure_is_from": "OQMD"}, {"formula": "GaSe", "space_group": "P6_3/mmc", "share_of_atoms": 0.143, "formation_energy_eV_per_atom": -0.693, "structure_is_from": "the Materials Project"}], "energy_above_that_mixture_meV_per_atom": 53}, "notes_on_the_results": {"notes": ["The crystal's relaxation began in space group C2/m with 14 atoms in the primitive cell, and didn't keep that symmetry.", "Through its 6 Se, Ti1 shares edges with 6 Ti, and corners with 4 Ti (Ti–Se–Ti 132°). Through their 6 Se, Ti2 and Ti5 each share a face with 1 Ti, edges with 4 Ti, and corners with 6 Ti (Ti–Se–Ti 129 to 132°). Through their 6 Se, Ti3 and Ti4 each share a face with 1 Ti, edges with 6 Ti, and corners with 4 Ti (Ti–Se–Ti 129°). That count leaves out Ga.", "The formation energy is relative to α-Ga, ω-Ti (lower in r²SCAN than its usual form) and trigonal Se.", "Another structure of this formula, one built by analogy with a form of TlTi₅Se₈, in space group C2/m, lies 8 meV per atom above the crystal."]}, "run_times": {"relaxation_and_ground_state": ["The learned potential PET-MAD, first guess at the structure, which DFT may not use (14 atoms): 15 s on 4 vCPUs (AMD EPYC).", "r²SCAN single point, 2 runs (14 atoms): 22 s (120 k-points, light settings) and 45 s (40 k-points, spin-polarised) on 4 vCPUs (Intel Xeon).", "r²SCAN single point, 37 runs (spin-polarised): from 9 s (14 atoms, 120 k-points, light settings) to 3.6 min (28 atoms, 240 k-points) on 16 vCPUs, summing to 24 min.", "r²SCAN relaxation, 8 runs (spin-polarised): from 41 s (14 atoms, 144 k-points, 6 steps) to 3.7 min (28 atoms, 72 k-points, 6 steps) on 16 vCPUs (AMD EPYC), summing to 16 min.", "r²SCAN single point with band energies (14 atoms, 330 k-points, bands at 364 k-points, spin-polarised): 2.9 min on 16 vCPUs (AMD EPYC).", "Together these used 11 vCPU-hours."]}}